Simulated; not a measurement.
{"formula": "Li2CdSnS4", "space_group": "Pmn2_1", "property": "elastic stiffness", "method": {"name": "r²SCAN, from the stresses under strains of about 1% with the atoms relaxed, at 0 K", "program": "dft", "known_error": "In our tests of r²SCAN on semiconductors and insulators without moments, the bulk modulus was typically 6% from the measured one (167 crystals), and the shear modulus 4%, mostly too high (57)."}, "notes": ["The constants are the independent ones, in Voigt's notation, with x along a and y in the plane of a and b.", "The first three moduli are a polycrystal's, as Hill's means of Reuss's and Voigt's bounds, and they give the sound speeds and the Debye temperature. The hydrostatic bulk modulus is a single crystal's, in the limit of zero pressure. The minimum conductivity is Cahill's estimate of what vibrations alone would carry in the same solid fully disordered, at high temperature, and isn't the crystal's.", "An elastically stable crystal can still have unstable vibrations.", "The values leave out spin–orbit coupling.", "The remaining notes are on the crystal's structure and ground state.", "The gap in r²SCAN is typically 20 to 30% too narrow, by our tests."], "structure": {"cell": {"a": 8, "b": 6.988, "c": 6.536}, "sites": [["Li", "4b", 0.2482, 0.1684, 0], ["Cd", "2a", 0, 0.3419, 0.5], ["Sn", "2a", 0, 0.6698, 0.9977], ["S", "2a", 0, 0.3424, 0.1089], ["S", "2a", 0, 0.6847, 0.63], ["S", "4b", 0.2408, 0.8375, 0.1257]], "relaxed_in": "r²SCAN", "starting_structure": "a measured one from the Crystallography Open Database"}, "values": {"bulk_modulus_GPa": 39.4, "shear_modulus_GPa": 16.3, "young_modulus_GPa": 43.0, "poisson_ratio": 0.32, "elastically_stable": true, "elastic_constants_GPa": {"C11": 76.2, "C12": 29.5, "C13": 25.3, "C22": 54.6, "C23": 23.5, "C33": 71.3, "C44": 13.7, "C55": 14.3, "C66": 14.3}, "density_g_per_cm3": 3.39, "hydrostatic_bulk_modulus_GPa": 39.0, "bulk_modulus_bounds_GPa": [39.0, 39.9], "shear_modulus_bounds_GPa": [15.9, 16.7], "universal_anisotropy_index": 0.27, "bulk_over_shear_modulus": 2.42, "young_moduli_along_x_y_z_GPa": [57.7, 40.2, 58.5], "linear_compressibilities_along_x_y_z_per_TPa": [5.94, 11.6, 8.09], "longitudinal_sound_speed_km_per_s": 4.25, "transverse_sound_speed_km_per_s": 2.19, "mean_sound_speed_km_per_s": 2.46, "debye_temperature_K": 258, "minimum_lattice_thermal_conductivity_W_per_m_K": 0.6}, "ground_state": {"method": "r²SCAN", "program": "dft", "energy_above_hull_meV_per_atom": 0, "magnetic_order": "none"}, "run_times": {"this_property": ["r²SCAN relaxation in a fixed cell for the elastic constants, 7 runs (16 atoms, 54 k-points): from 11 s (3 steps) to 50 s (6 steps) on 16 vCPUs, summing to 2.9 min."]}}